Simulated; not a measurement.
{"formula": "RaSrMgSb2", "space_group": "Cmc2_1", "property": "Mössbauer parameters", "of": {"nucleus": "121Sb"}, "method": {"name": "r²SCAN+rVV10", "program": "dft", "known_error": "In our tests its isomer shifts missed 16 measured ones by 0.5 mm/s on average, and its quadrupole couplings missed 83 measured ones of various elements, three of them Sb's, by 10% in the median."}, "notes": ["The parameters are for atoms at rest. Velocities are for the γ ray of 37.13 keV. The coupling is eQVzz, for the ground level's tabulated quadrupole moment Q of −543 mb (Stone, IAEA, INDC(NDS)-0833, 2021). A site's number counts its element's sites in the structure's order.", "The isomer shift is against InSb, from the density at the nucleus by a straight line that is fitted to the measured shifts of 16 sites. In our tests that line put InSb itself at +0.47 mm/s, and not at zero. How well it ranks similar crystals hasn't been tested.", "Spin–orbit coupling is left out, which can move the gradients at and beside Sb. In our tests it moved some heavy elements' by next to nothing, and Bi's in Bi₂Se₃ by over half.", "The remaining notes are on the crystal's structure and ground state.", "Nearly all the compounds of Ra from which the hull is built are copies of like elements' compounds, so a missing competing phase is likelier than usual.", "Without spin–orbit coupling, a narrow gap in r²SCAN+rVV10 of a compound of Sb, Te, Hg or Tl can be too wide as well as too narrow.", "With spin–orbit coupling a gap in r²SCAN+rVV10 is usually too narrow, so it needn't be nearer the real one than the gap without."], "structure": {"cell": {"a": 4.902, "b": 19.067, "c": 7.797}, "sites": [["Ra", "4a", 0, 0.2006, 0], ["Sr", "4a", 0, 0.0229, 0.2905], ["Mg", "4a", 0, 0.4087, 0.1302], ["Sb", "4a", 0, 0.1616, 0.5407], ["Sb", "4a", 0, 0.4421, 0.504]], "relaxed_in": "r²SCAN+rVV10", "starting_structure": "a guess, made by putting other elements into another crystal's structure, with its cell estimated from like compounds, by learned potentials and a fit to DFT's volumes"}, "values": {"sites": {"Sb1": {"isomer_shift_mm_per_s": 1.22, "quadrupole_coupling_mm_per_s": 3.92, "Vzz_1e21_V_per_m2": -8.93, "asymmetry": 0.03, "Vzz_axis": "at 82° to its shortest bond (to Mg)"}, "Sb2": {"isomer_shift_mm_per_s": 1.35, "quadrupole_coupling_mm_per_s": -4.46, "Vzz_1e21_V_per_m2": 10.2, "asymmetry": 0.63, "Vzz_axis": "at 40° to its shortest bond (to Mg)"}}, "mean_isomer_shift_mm_per_s": 1.28}, "ground_state": {"method": "r²SCAN+rVV10", "program": "dft", "energy_above_hull_meV_per_atom": 0, "magnetic_order": "none"}, "notes_on_the_results": {"notes": ["By Löwdin's projections, Sb1's valence shell holds 1.57 s and 4.29 p electrons, of which the p orbital along the axis of Vzz holds 1.45 electrons, and the two across it 1.42 each on average; Sb2's valence shell holds 1.52 s and 4.22 p electrons, of which the p orbital along the axis of Vzz holds 1.39 electrons, and the two across it 1.41 each on average. These counts move charge from anions to cations, so they compare only between sites with like neighbours, and to about 0.03 electron. In our tests an imbalance of under 0.2 electron followed the gradient poorly. In a few test crystals an s electron was worth about −19 mm/s of shift, and a p electron +1."]}, "run_times": {"this_property": ["r²SCAN+rVV10 single point with electric field gradients (10 atoms, 135 k-points): 64 s on 4 vCPUs (Intel Xeon).", "r²SCAN+rVV10 single point (10 atoms, 135 k-points): 84 s on 4 vCPUs (Intel Xeon).", "Together these used 9.9 vCPU-minutes."]}}